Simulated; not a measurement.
{"series": "the reactions of one O vacancy (at O90, a vacancy of O) in a stack of HfO₂ on Ga-terminated GaAs(001), by the reagent", "what_changes": "the reagent", "about": "These values are gathered from the members' own records, and the series may have further members that aren't given here. A pair of members is compared in the methods that have both. The methods disagree on it if two put it in opposite orders, each by more than any stated margin, and it's otherwise too close to tell if one is within that margin. Signs are counted likewise. A percentage is null where the mean size is within the margin. Agreement between methods doesn't show that they're right.", "quantities": [{"quantity": "the barrier from the start, in eV", "methods_and_checks": [{"for": ["H that leaves"], "about": "Plane-wave PAW DFT, with waves that fade out about a cutoff of 510 eV and end at 561, the one k-point (¼, ¼, ¼) and 0.01 eV of Gaussian smearing. A learned potential proposed each route, and r²SCAN and HSE06 each relaxed its ends and its elastic band, unless a member's note says otherwise. The other hybrids are single points on HSE06's path, and the other functionals on r²SCAN's. Each member has its own lowest route, so the partner atoms can differ, as well as what the series changes. A route has a start and an end. Each is this route's own local minimum, with the reactants or the products side by side, and their lowest form can lie well under it. Against 10 measured activation energies of H₂'s reaction with dangling bonds and of the H's loss, with zero-point terms, HSE06 was 0.35 eV off on average (16% of their size). That missed our marks, but beat predicting no change between like cases. The others' mean misses were: HISS 0.36 eV (17%), r²SCAN 0.39 eV (18%). At the Si and Ge of a channel, its barriers counted from H₂ in the gas were on average 0.33 eV too low (21%), and its energies to free an H atom 0.48 eV too high (18%). Some of the measured barriers count from H₂ dissolved in the oxide, which could move that first error by 0.1 eV (6%) either way. Those are all in Si, SiGe, SiC or SiO₂, and no other material's, passivant's or step's energy was checked."}, {"for": ["H₂"], "about": "Plane-wave PAW DFT, with waves that fade out about a cutoff of 510 eV and end at 561, the one k-point (¼, ¼, ¼) and 0.01 eV of Gaussian smearing. A learned potential proposed each route, and r²SCAN and HSE06 each relaxed its ends and its elastic band, unless a member's note says otherwise. The other hybrids are single points on HSE06's path, and the other functionals on r²SCAN's. Each member has its own lowest route, so the partner atoms can differ, as well as what the series changes. A route has a start and an end. Each is this route's own local minimum, with the reactants or the products side by side, and their lowest form can lie well under it. A site alone was relaxed once from the clean stack's structure, with no search for lower forms. Against 10 measured activation energies of H₂'s reaction with dangling bonds and of the H's loss, with zero-point terms, HSE06 was 0.35 eV off on average (16% of their size). That missed our marks, but beat predicting no change between like cases. The others' mean misses were: HISS 0.36 eV (17%), r²SCAN 0.39 eV (18%). At the Si and Ge of a channel, its barriers counted from H₂ in the gas were on average 0.33 eV too low (21%), and its energies to free an H atom 0.48 eV too high (18%). Some of the measured barriers count from H₂ dissolved in the oxide, which could move that first error by 0.1 eV (6%) either way. Those are all in Si, SiGe, SiC or SiO₂, and no other material's, passivant's or step's energy was checked."}], "members": [{"member": "H that leaves", "note": "The step is H in the O vacancy → the vacancy + H on a nearby anion, in a cell of charge +1.", "HSE06": 1.51, "HISS": 1.7, "r²SCAN": 1.47}, {"member": "H₂", "note": "The step is the O vacancy + H₂ → 2 H on its cations. In r²SCAN another route's end, with the products placed otherwise, lies 0.41 eV under this one's, so the barrier from there is that much higher.", "HSE06": 1.51, "HISS": 1.65, "r²SCAN": 1.45, "r²SCAN+rVV10": 1.44, "RPBE": 1.5}], "agreement": {"margin": 0.05, "all methods": {"on_each_member's_sign": {"agree": 2, "disagree": 0}, "on_each_pair's_order": {"agree": 0, "disagree": 0, "too_close_to_tell": 1}}, "HISS against HSE06": {"on_each_member's_sign": {"agree": 2, "disagree": 0}, "on_each_pair's_order": {"agree": 0, "disagree": 0, "too_close_to_tell": 1}, "mean_difference": 0.165, "mean_absolute_difference_as_percent_of_the_mean_size": 10.9, "mean_absolute_difference_in_changes_between_members_as_percent_of_their_mean_size": null}, "r²SCAN against HSE06": {"on_each_member's_sign": {"agree": 2, "disagree": 0}, "on_each_pair's_order": {"agree": 0, "disagree": 0, "too_close_to_tell": 1}, "mean_difference": -0.05, "mean_absolute_difference_as_percent_of_the_mean_size": 3.3, "mean_absolute_difference_in_changes_between_members_as_percent_of_their_mean_size": null}}}, {"quantity": "the reverse barrier, in eV", "methods_and_checks": [{"for": ["H that leaves"], "about": "Plane-wave PAW DFT, with waves that fade out about a cutoff of 510 eV and end at 561, the one k-point (¼, ¼, ¼) and 0.01 eV of Gaussian smearing. A learned potential proposed each route, and r²SCAN and HSE06 each relaxed its ends and its elastic band, unless a member's note says otherwise. The other hybrids are single points on HSE06's path, and the other functionals on r²SCAN's. Each member has its own lowest route, so the partner atoms can differ, as well as what the series changes. A route has a start and an end. Each is this route's own local minimum, with the reactants or the products side by side, and their lowest form can lie well under it. Against 10 measured activation energies of H₂'s reaction with dangling bonds and of the H's loss, with zero-point terms, HSE06 was 0.35 eV off on average (16% of their size). That missed our marks, but beat predicting no change between like cases. The others' mean misses were: HISS 0.36 eV (17%), r²SCAN 0.39 eV (18%). At the Si and Ge of a channel, its barriers counted from H₂ in the gas were on average 0.33 eV too low (21%), and its energies to free an H atom 0.48 eV too high (18%). Some of the measured barriers count from H₂ dissolved in the oxide, which could move that first error by 0.1 eV (6%) either way. Those are all in Si, SiGe, SiC or SiO₂, and no other material's, passivant's or step's energy was checked."}, {"for": ["H₂"], "about": "Plane-wave PAW DFT, with waves that fade out about a cutoff of 510 eV and end at 561, the one k-point (¼, ¼, ¼) and 0.01 eV of Gaussian smearing. A learned potential proposed each route, and r²SCAN and HSE06 each relaxed its ends and its elastic band, unless a member's note says otherwise. The other hybrids are single points on HSE06's path, and the other functionals on r²SCAN's. Each member has its own lowest route, so the partner atoms can differ, as well as what the series changes. A route has a start and an end. Each is this route's own local minimum, with the reactants or the products side by side, and their lowest form can lie well under it. A site alone was relaxed once from the clean stack's structure, with no search for lower forms. Against 10 measured activation energies of H₂'s reaction with dangling bonds and of the H's loss, with zero-point terms, HSE06 was 0.35 eV off on average (16% of their size). That missed our marks, but beat predicting no change between like cases. The others' mean misses were: HISS 0.36 eV (17%), r²SCAN 0.39 eV (18%). At the Si and Ge of a channel, its barriers counted from H₂ in the gas were on average 0.33 eV too low (21%), and its energies to free an H atom 0.48 eV too high (18%). Some of the measured barriers count from H₂ dissolved in the oxide, which could move that first error by 0.1 eV (6%) either way. Those are all in Si, SiGe, SiC or SiO₂, and no other material's, passivant's or step's energy was checked."}], "members": [{"member": "H that leaves", "note": "The step is H in the O vacancy → the vacancy + H on a nearby anion, in a cell of charge +1.", "HSE06": 1.19, "HISS": 1.28, "r²SCAN": 1.08}, {"member": "H₂", "note": "The step is the O vacancy + H₂ → 2 H on its cations. In r²SCAN another route's end, with the products placed otherwise, lies 0.41 eV under this one's, so the barrier from there is that much higher.", "HSE06": 1.18, "HISS": 1.4, "r²SCAN": 1.12, "r²SCAN+rVV10": 1.1, "RPBE": 0.97}], "agreement": {"margin": 0.05, "all methods": {"on_each_member's_sign": {"agree": 2, "disagree": 0}, "on_each_pair's_order": {"agree": 0, "disagree": 0, "too_close_to_tell": 1}}, "HISS against HSE06": {"on_each_member's_sign": {"agree": 2, "disagree": 0}, "on_each_pair's_order": {"agree": 0, "disagree": 0, "too_close_to_tell": 1}, "mean_difference": 0.155, "mean_absolute_difference_as_percent_of_the_mean_size": 13.1, "mean_absolute_difference_in_changes_between_members_as_percent_of_their_mean_size": null}, "r²SCAN against HSE06": {"on_each_member's_sign": {"agree": 2, "disagree": 0}, "on_each_pair's_order": {"agree": 0, "disagree": 0, "too_close_to_tell": 1}, "mean_difference": -0.085, "mean_absolute_difference_as_percent_of_the_mean_size": 7.2, "mean_absolute_difference_in_changes_between_members_as_percent_of_their_mean_size": null}}}, {"quantity": "the reaction energy, in eV", "methods_and_checks": [{"for": ["H that leaves"], "about": "Plane-wave PAW DFT, with waves that fade out about a cutoff of 510 eV and end at 561, the one k-point (¼, ¼, ¼) and 0.01 eV of Gaussian smearing. A learned potential proposed each route, and r²SCAN and HSE06 each relaxed its ends and its elastic band, unless a member's note says otherwise. The other hybrids are single points on HSE06's path, and the other functionals on r²SCAN's. Each member has its own lowest route, so the partner atoms can differ, as well as what the series changes. A route has a start and an end. Each is this route's own local minimum, with the reactants or the products side by side, and their lowest form can lie well under it. Against 10 measured activation energies of H₂'s reaction with dangling bonds and of the H's loss, with zero-point terms, HSE06 was 0.35 eV off on average (16% of their size). That missed our marks, but beat predicting no change between like cases. The others' mean misses were: HISS 0.36 eV (17%), r²SCAN 0.39 eV (18%). At the Si and Ge of a channel, its barriers counted from H₂ in the gas were on average 0.33 eV too low (21%), and its energies to free an H atom 0.48 eV too high (18%). Some of the measured barriers count from H₂ dissolved in the oxide, which could move that first error by 0.1 eV (6%) either way. Those are all in Si, SiGe, SiC or SiO₂, and no other material's, passivant's or step's energy was checked."}, {"for": ["H₂"], "about": "Plane-wave PAW DFT, with waves that fade out about a cutoff of 510 eV and end at 561, the one k-point (¼, ¼, ¼) and 0.01 eV of Gaussian smearing. A learned potential proposed each route, and r²SCAN and HSE06 each relaxed its ends and its elastic band, unless a member's note says otherwise. The other hybrids are single points on HSE06's path, and the other functionals on r²SCAN's. Each member has its own lowest route, so the partner atoms can differ, as well as what the series changes. A route has a start and an end. Each is this route's own local minimum, with the reactants or the products side by side, and their lowest form can lie well under it. A site alone was relaxed once from the clean stack's structure, with no search for lower forms. Against 10 measured activation energies of H₂'s reaction with dangling bonds and of the H's loss, with zero-point terms, HSE06 was 0.35 eV off on average (16% of their size). That missed our marks, but beat predicting no change between like cases. The others' mean misses were: HISS 0.36 eV (17%), r²SCAN 0.39 eV (18%). At the Si and Ge of a channel, its barriers counted from H₂ in the gas were on average 0.33 eV too low (21%), and its energies to free an H atom 0.48 eV too high (18%). Some of the measured barriers count from H₂ dissolved in the oxide, which could move that first error by 0.1 eV (6%) either way. Those are all in Si, SiGe, SiC or SiO₂, and no other material's, passivant's or step's energy was checked."}], "members": [{"member": "H that leaves", "note": "The step is H in the O vacancy → the vacancy + H on a nearby anion, in a cell of charge +1.", "HSE06": 0.32, "HISS": 0.42, "r²SCAN": 0.39}, {"member": "H₂", "note": "The step is the O vacancy + H₂ → 2 H on its cations. In r²SCAN another route's end, with the products placed otherwise, lies 0.41 eV under this one's, so the barrier from there is that much higher.", "HSE06": 0.33, "HISS": 0.26, "r²SCAN": 0.33, "r²SCAN+rVV10": 0.33, "RPBE": 0.53}], "agreement": {"margin": 0.05, "all methods": {"on_each_member's_sign": {"agree": 2, "disagree": 0}, "on_each_pair's_order": {"agree": 0, "disagree": 0, "too_close_to_tell": 1}}, "HISS against HSE06": {"on_each_member's_sign": {"agree": 2, "disagree": 0}, "on_each_pair's_order": {"agree": 0, "disagree": 0, "too_close_to_tell": 1}, "mean_difference": 0.015, "mean_absolute_difference_as_percent_of_the_mean_size": 26.2, "mean_absolute_difference_in_changes_between_members_as_percent_of_their_mean_size": null}, "r²SCAN against HSE06": {"on_each_member's_sign": {"agree": 2, "disagree": 0}, "on_each_pair's_order": {"agree": 0, "disagree": 0, "too_close_to_tell": 1}, "mean_difference": 0.035, "mean_absolute_difference_as_percent_of_the_mean_size": 10.8, "mean_absolute_difference_in_changes_between_members_as_percent_of_their_mean_size": null}}}]}